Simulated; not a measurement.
{"formula": "C20H20AgF6N4Sb", "space_group": "I-4", "property": "effective masses", "method": {"name": "r²SCAN+rVV10 without spin–orbit coupling or phonons, as the bare bands' conductivity masses, averaged over each edge's carriers at 300 K", "program": "The DFT code and BoltzTraP2 26.3.1"}, "notes": ["A carrier's mass is the harmonic mean over directions.", "The distance to the next band is the least at one k-point, among the states within 0.1 eV of the edge.", "A density-of-states mass gives the effective density of states at 300 K, and can lie under the conductivity mass where a band isn't parabolic.", "Spin–orbit coupling on its heavy atoms can change the masses markedly.", "Values are capped at 50 mₑ. A heavier mass is only rough, and the interpolation's noise can make it far too light.", "Coordinates of k are in the reciprocal axes of the conventional cell.", "The remaining notes are on the crystal's structure and ground state.", "r²SCAN+rVV10 puts Cu's and Ag's filled d levels too high, so such a compound's gap is typically 0.6 to 1.1 eV too narrow, and can close."], "caution": "Some of these results are doubtful; see the notes after them.", "structure": {"cell": {"a": 13.199, "c": 6.405}, "sites": [["Ag", "2a", 0, 0, 0], ["Sb", "2c", 0, 0.5, 0.25], ["C", "8g", 0.062, 0.218, 0.8234], ["C", "8g", 0.0911, 0.8544, 0.3517], ["C", "8g", 0.1, 0.2914, 0.6898], ["C", "8g", 0.1641, 0.2616, 0.5286], ["C", "8g", 0.1596, 0.8121, 0.4909], ["N", "8g", 0.0833, 0.1191, 0.8028], ["H", "8g", 0.0124, 0.2385, 0.952], ["H", "8g", 0.0109, 0.8376, 0.3629], ["H", "8g", 0.0789, 0.3699, 0.712], ["H", "8g", 0.1326, 0.7616, 0.6116], ["H", "8g", 0.1942, 0.317, 0.4198], ["F", "4f", 0, 0.5, 0.5452], ["F", "8g", 0.0212, 0.6421, 0.247]], "relaxed_in": "r²SCAN+rVV10", "starting_structure": "a measured one from the Crystallography Open Database"}, "values": {"electron_mass_mₑ": 2.7, "electron_masses_by_direction_mₑ": {"in the ab plane": 4.3, "along c": 1.6}, "electron_density_of_states_mass_mₑ": 2.6, "effective_density_of_conduction_states_at_300_K_per_cm3": 1.1e+20, "conduction_bottom_at": "Γ", "distance_to_the_next_conduction_band_eV": 0.23, "hole_mass_mₑ": "over 50", "hole_masses_by_direction_mₑ": {"in the ab plane": "over 50", "along c": "over 50"}, "hole_density_of_states_mass_mₑ": 25, "effective_density_of_valence_states_at_300_K_per_cm3": 3.2e+21, "valence_top_at": "zone-boundary point k = (0.5, 0.5, 0)", "distance_to_the_next_valence_band_eV": 0.27}, "ground_state": {"method": "r²SCAN+rVV10", "program": "dft", "energy_above_hull_meV_per_atom": 238, "magnetic_order": "none"}, "notes_on_the_results": {"notes": ["The valence band comes within 0.02 eV of its top at Γ too.", "Holes, whose edge lies at the zone-boundary point k = (0.5, 0.5, 0): 1800 mₑ in the ab plane and 1300 along c, with a harmonic mean of 1600. Their band comes within 0.02 eV of that edge at Γ, where the gap counts as direct. Their density-of-states mass, with all bands and valleys, is 25.2 mₑ. At the edge's own wavevector, the next band lies 0.28 eV lower. Among the states within 0.1 eV of the edge, that vertical distance falls to about 0.27 eV."], "on_the_method": {"known_error": "We have no test on crystals of molecules or on bands as narrow as its holes', whose masses depend strongly on the functional, and whose real carriers often hop as small polarons."}}, "run_times": {"this_property": ["r²SCAN+rVV10 single point with band energies, 5 runs (52 atoms, 24 k-points): from 8 s (bands at 1 k-point) to 71 s (bands at 320 k-points) on 16 vCPUs (AMD EPYC), summing to 3.4 min.", "BoltzTraP2, band interpolation and Boltzmann transport (52 atoms, 8 bands, 112 irreducible k-points): 3 s on 4 vCPUs (AMD EPYC).", "Together these used 55 vCPU-minutes."]}}